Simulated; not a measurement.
{"step": "CH3C(O)NC* → CH3CO* + CN*", "face": "Ru(0001)", "about": "Part of a network of reactions for the thermal atomic layer deposition of Ru on itself. The slab was cut from the crystal at rev-vdW-DF2's lattice (a = 2.711, c = 4.276 Å), and is 6.4 Å thick, with its lowest 50% of atoms held. In rev-vdW-DF2's tests of this slab with Cl, CO and an adatom, a finer k-mesh than the energies' moved an energy of adsorption by up to 0.01 eV (0.5%), a wider cell (where the site was the same) by 0.01 eV (0.6%), and more held layers by 0.07 eV (3.3%), where the percentages are of those energies' mean size.", "method": "Plane-wave PAW DFT in our DFT code. rev-vdW-DF2 made the structures and vibrations, from starts that learned potentials proposed, and r²SCAN+rVV10, optB88-vdW and RPBE are single points on those structures. optB88-vdW is close kin to rev-vdW-DF2, so their agreement shows little, and RPBE has no dispersion, so it binds large fragments too weakly. A star marks what is adsorbed. Each fragment is alone in its cell on a clean face, where a film that grows is crowded and rough. Energies are electronic, with no zero-point energy unless they say so. The slab is Ru64, with its lowest 32 atoms held, in a cell of 1.02 nm² by 25 Å, with a dipole correction. Its k-mesh is 2×2 shifted for structures and 3×3 shifted for energies, which are extrapolated from a Gaussian smearing of 0.2 eV. Each energy had a search for lower electronic states. rev-vdW-DF2's also tested for a magnet, and the other methods have spin only where it found one. Wavenumbers are with the slab held still, so by the reduced mass the stretch of a bond to one of its atoms is too low, by up to about half where that atom is much the lighter. Reactants and products are each at their lowest found, and apart, from runs that aren't among those timed here. Atoms count as bonded within 1.22 times the sum of their covalent radii plus 0.1 Å, and hollows of different stacking aren't told apart.", "search": "The learned potential PET-MAD began 18 scans and 40 guesses with the bonds half made, and refined the lowest, which it also tried at 24 other places. Another learned potential climbed from 32 copies of the lowest tops. DFT tried 4 of the lowest paths, and a lower one may exist. Moves between sites and conformers are taken to be faster than the step. One calculator jumped between all these structures, which is the likely cause of any warning on its trajectory's energy.", "known_errors": ["Against 15 barriers of small molecules on Ru, Rh, Ir and NiAl, derived from measurements (three are those of functionals that match molecular beams, one of them RPBE), the mean absolute error was 0.41 eV (46% of the mean size) in rev-vdW-DF2, 0.50 (55%) in r²SCAN+rVV10, 0.35 (39%) in optB88-vdW and 0.16 (18%) in RPBE. On average rev-vdW-DF2 put the 7 from the gas 0.56 eV (77%) too low, the 5 splittings on the surface 0.29 eV (31%) too low and the 3 recombinations 0.28 eV (22%) too high. In rev-vdW-DF2, 29 differences between them of over 0.2 eV (0.87 on average) were 58% off, and 86% had the right sign. So rev-vdW-DF2 missed our pass mark (0.2 eV and 25%, with differences under 50% off and 85% right in sign). RPBE met it. Trends between faces are barely tested. No measured case had a halogen, a precursor or a large ligand, or was on Mo or a silicide.", "A random 162 steps were searched again on PET-MAD alone, about three times as hard and from another seed. In rev-vdW-DF2 its top was over 0.1 eV lower (about 14% of a typical barrier) in 24, and that much higher in 11. Only 10 of the lower ones were converged saddles that lead to the products, and those were at most 0.5 eV lower.", "As a test of the program alone, VASP made r²SCAN+rVV10 single points on the same structures for 1099 steps of smaller fragments without spin. Its barriers differed from our DFT code's by a mean 0.004 eV (0.6% of their mean size), and by at most 0.03."], "outcome": "The top is a saddle that was converged on DFT's forces, with a negative curvature along its mode. DFT relaxations from its two sides gave the structures before and after it. Those could stop at 0.05 eV/Å, so either may be a shelf and no true minimum.", "top_above_the_reactants_eV": {"rev-vdW-DF2": 0.93, "r²SCAN+rVV10": 0.86, "optB88-vdW": 0.99, "RPBE": 1.29, "range": "0.43 eV, 42% of their mean size (0.13 eV without RPBE)"}, "reaction_energy_eV": {"rev-vdW-DF2": 0.11, "r²SCAN+rVV10": 0.03, "optB88-vdW": 0.11, "RPBE": 0.25, "range": "0.22 eV, 176% of their mean size (0.08 eV without RPBE)", "signs": "too near zero to tell"}, "rates": {"about": "By transition-state theory, at kT/h over the highest in free energy of the top and the two sides, with no tunnelling, diffusion or count of equivalent paths. Where two fragments meet, a constant is per site, and is to be multiplied by both coverages. The adsorbate's atoms vibrate harmonically on a rigid slab, with imaginary modes and those under 50 cm⁻¹ raised to that, which understates the entropy of what is loosely bound.", "°C": [200, 300, 400], "forward": {"rev-vdW-DF2_zero_point_change_to_the_top_eV": -0.09, "rev-vdW-DF2_prefactor_over_the_top_at_300_°C_per_s": "2.9e+12", "log10_rate_constant_per_s": {"rev-vdW-DF2": [3.5, 5.1, 6.3], "r²SCAN+rVV10": [4.2, 5.7, 6.8], "optB88-vdW": [2.8, 4.5, 5.8], "RPBE": [-0.4, 1.9, 3.5], "range": [4.6, 3.8, 3.3], "range_without_RPBE": [1.4, 1.2, 1.0]}}, "backward": {"rev-vdW-DF2_zero_point_change_to_the_top_eV": 0.01, "rev-vdW-DF2_prefactor_over_the_top_at_300_°C_per_s": "3.4e+11", "log10_rate_constant_per_s": {"rev-vdW-DF2": [2.8, 4.3, 5.4], "r²SCAN+rVV10": [2.7, 4.2, 5.3], "optB88-vdW": [2.1, 3.7, 4.9], "RPBE": [0.4, 2.3, 3.7], "range": [2.4, 2.0, 1.7], "range_without_RPBE": [0.7, 0.6, 0.5]}}}, "in_rev-vdW-DF2": {"apart": {"CH3C(O)NC*": "C to 3 Ru; O to 1 Ru", "CH3CO*": "C to 1 Ru; O to 1 Ru", "CN*": "C to 3 Ru; N to 2 Ru"}, "along_the_path": {"before": {"eV_against_the_top_on_the_structures_mesh": -0.16, "parting_N2–C3_Å": 1.45, "bonded": "C to 3 Ru; N to 2 Ru; C to 1 Ru; O to 2 Ru"}, "top": {"eV_against_the_top_on_the_structures_mesh": 0.0, "parting_N2–C3_Å": 1.8, "bonded": "C to 3 Ru; N to 2 Ru; C to 1 Ru; O to 2 Ru"}, "after": {"eV_against_the_top_on_the_structures_mesh": -0.49, "parting_N2–C3_Å": 2.64, "bonded": "C to 3 Ru; N to 2 Ru; C to 2 Ru; O to 2 Ru"}}, "at_the_top": {"bonds_to_the_slab_Å": {"C1–Ru(s)": [1.92, 2.24, 2.24], "N2–Ru(s)": [2.27, 2.29], "C3–Ru(s)": [2.08], "O8–Ru(s)": [2.18, 2.36]}, "own_bonds_Å": {"C1–N2": 1.27, "N2–C3": 1.8, "C3–C4": 1.5, "C4–H5": 1.1, "C4–H6": 1.1, "C4–H7": 1.1, "C3–O8": 1.31}, "bader_charge_e": -1.05, "bader_charges_e": {"C1": 0.25, "N2": -1.04, "C3": 0.65, "C4": 0.04, "H5": 0.04, "H6": 0.04, "H7": 0.04, "O8": -1.06}, "work_function_eV": {"clean": 5.3, "with_it": 4.87}, "d_band_centre_of_the_bonded_atoms_when_clean_eV": -1.46, "largest_move_of_a_slab_atom_Å": 0.14, "wavenumbers_cm-1": "334i 112 140 171 206 232 268 304 328 385 424 521 573 922 973 1065 1231 1340 1411 1413 1452 2942 3010 3047", "structure_Å": "C1 0.00 0.00 1.42; N2 0.01 -1.18 1.90; C3 -1.52 -2.13 1.95; C4 -2.26 -1.69 3.18; H5 -1.73 -2.05 4.08; H6 -3.26 -2.13 3.16; H7 -2.35 -0.60 3.21; O8 -1.21 -3.40 1.84; Ru(s) -1.44 -1.13 0.13; Ru(s) 1.36 -1.16 0.07; Ru(s) -0.03 1.33 0.05; Ru(s) -2.73 -3.48 0.03; Ru(s) -0.05 -3.53 0.00"}}, "run_times": ["a search for a fragment's poses with the learned potential PET-MAD (72 atoms): 256 s on 16 vCPUs (AMD EPYC).", "a search for a step's saddles with the learned potential PET-MAD (72 atoms): 514 s on 16 vCPUs (AMD EPYC).", "rev-vdW-DF2 search for a saddle and its ends in our DFT code, with the learned potential PET-MAD choosing the steps, 2 runs (72 atoms): 395 to 665 s each on 16 vCPUs (AMD EPYC).", "rev-vdW-DF2 relaxation of a slab in our DFT code (64 atoms): 29 s on 16 vCPUs (AMD EPYC).", "rev-vdW-DF2 single point on a slab in our DFT code, with a search for lower electronic states, 3 runs (64 to 72 atoms): 18 to 335 s each on 16 vCPUs (AMD EPYC).", "r²SCAN+rVV10 single point on a slab in our DFT code, with a search for lower electronic states, 2 runs (64 to 72 atoms): 115 to 150 s each on 16 vCPUs (AMD EPYC).", "optB88-vdW single point on a slab in our DFT code, with a search for lower electronic states, 2 runs (64 to 72 atoms): 35 to 65 s each on 16 vCPUs (AMD EPYC).", "RPBE single point on a slab in our DFT code, with a search for lower electronic states, 2 runs (64 to 72 atoms): 31 to 38 s each on 16 vCPUs (AMD EPYC).", "searches for saddles and their ends with a learned potential, and not DFT (72 atoms): 31 s on one shared H100.", "rev-vdW-DF2 force constants of an adsorbate by finite differences in our DFT code, 2 runs (72 atoms): 281 to 360 s each on 16 vCPUs (AMD EPYC)."]}